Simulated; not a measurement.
{"formula": "TbH2I", "space_group": "R-3m", "property": "refractive index and optical absorption", "method": {"name": "r²SCAN+rVV10 by independent particles, moved to HSE06's gap, without excitons, local fields, phonons or spin–orbit coupling", "program": "our DFT code", "known_error": "We have no test with 4f electrons held in the core, and in our tests on 54 other crystals with direct gaps over 1.2 eV, it missed the refractive index measured below the gap by 3% on average."}, "notes": ["Local fields would lower the index and the absorption most for light polarised perpendicular to its layers. In our tests on four layered semiconductors, that index less the one within the layers was 0.2 to 0.6 too high, so a large birefringence may be half the real one, and a small one many times too small or of the wrong sign. If p, d or f levels of I form a band edge, spin–orbit coupling mixes them, which can shrink the spread between polarisations. The 4f electrons of Tb are held in the core, so every transition from or to them is missing, and the real crystal can absorb light below these onsets.", "The onsets share the error of HSE06's gap. In our tests on six semiconductors with 4f electrons in the core, HSE06's gap was narrower than the measured one, mostly an edge of absorption, by 0.35 eV on average and by up to 0.6.", "The remaining notes are on the crystal's structure and ground state.", "Tb is calculated as trivalent, with its 4f electrons held in the core, so their moment and levels are left out. Its PAW file is pslibrary's, regenerated with an added f projector that was set by agreement with VASP.", "The gap in r²SCAN+rVV10 is typically 20 to 30% too narrow, by our tests.", "The ground state's values with spin–orbit coupling are our DFT code's without it, plus the changes that VASP finds in r²SCAN, since our DFT code can't add it with our PAW files that hold 4f electrons in the core."], "caution": "Some of these results are doubtful; see the notes after them.", "values": {"refractive_index_at_long_wavelengths": 2.42, "electronic_permittivity": 5.84, "refractive_index_at_589_nm": 2.61, "refractive_index_at_589_nm_by_polarisation": {"across c": 2.67, "along c": 2.48}, "birefringence_at_long_wavelengths": 0.087, "birefringence_at_589_nm": 0.188, "abbe_number": null, "onset_of_direct_absorption_at_1_per_μm_eV": 2.66, "onset_above_band_gap_eV": 0.39, "onset_of_direct_absorption_at_10_per_μm_eV": 2.66, "direct_absorption_at_589_nm_per_μm": 0, "efficiency_of_an_ideal_solar_cell_0.5_μm_thick_by_direct_absorption_percent": 7.8}, "structure": {"cell": {"a": 3.856, "c": 33.112}, "sites": [["Tb", "6c", 0, 0, 0.1188], ["H", "6c", 0, 0, 0.1861], ["H", "6c", 0, 0, 0.4569], ["I", "6c", 0, 0, 0.2798]], "relaxed_in": "r²SCAN+rVV10", "starting_structure": "a calculated one, made by putting other elements into a structure from the Materials Project or the Crystallography Open Database and relaxing it with the learned potential PET-OMat"}, "ground_state": {"method": "r²SCAN+rVV10", "program": "our DFT code", "energy_above_hull_meV_per_atom": 0, "magnetic_order_without_4f_moments": "none"}, "notes_on_the_results": {"notes": ["Every transition is moved up by 0.42 eV, which makes the least direct gap 2.66 eV, as in HSE06. The band gap in HSE06 is 2.27 eV, and without phonons nothing is absorbed between the two.", "The transition across r²SCAN+rVV10's least direct gap, at Γ, is allowed: its Kane energy 2|p|²/m is 10.04 eV, as a mean over polarisations (15 across c and 0.00 along c). That is summed over the 2 transitions within about 0.03 eV of the lowest.", "Some polarisation reaches 1 per μm at 2.66 eV, and at 2.79 eV all of them do, a spread of 0.12 eV. By axis, it is first reached at 2.66 eV across c and 2.79 eV along c.", "Up to 10 eV, the mean ε₂, smoothed by 0.1 eV, has peaks of 2.3 at 2.8 eV, 7.1 at 4.9 eV and 8.7 at 6.7 eV.", "The mean index rises by 0.3484 from 656 to 486 nm, for an Abbe number of 4.6, which doesn't count, since the crystal absorbs at or near those wavelengths.", "Sunlight (AM1.5G) offers 9.4 mA/cm² above the band gap of 2.27 eV, of which a film 500 nm thick on a mirror, with no reflection at its front, absorbs 4.4 by direct transitions. With only the radiative loss of a perfect absorber with that gap, a film's efficiency would be 7.8%. With so indirect a gap a real film also absorbs with a phonon's help, as silicon does, and could be far more efficient.", "Spin–orbit coupling, which is left out, narrows the least direct gap by an estimated 0.07 eV, and may move the onsets by as much."]}, "run_times": {"this_property": ["Our DFT code, HSE06 single point with band energies (8 atoms, 100 k-points, bands at 2 k-points): 48 s on 16 vCPUs (Intel Xeon).", "Our DFT code, r²SCAN+rVV10 single point with independent-particle optics (8 atoms, 128 k-points, 69 bands, k·p interpolation between the k-points): 33 s on 4 vCPUs (Intel Xeon).", "Our DFT code, r²SCAN+rVV10 single point with independent-particle optics (8 atoms, 128 k-points, 1 k-point for the optics, 23 empty bands): 18 s on 4 vCPUs (Intel Xeon).", "Together these used 16 vCPU-minutes."]}}